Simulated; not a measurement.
{"formula": "In3PO4", "space_group": "P6_3", "property": "point defect", "of": {"defect": "interstitial Li"}, "method": {"name": "HSE06 supercell at one k-point, with the atoms held where r²SCAN left them after a search in PBEsol, and corrected for its size", "program": "VASP 6.6.1, with our DFT code for the band gap and the permittivities, and pydefect 0.10.1 for the correction"}, "notes": ["Charges from +1 to −1 were calculated, in a supercell of 48 atoms whose images lie 9.6 Å apart. There, at one mean-value k-point, away from Γ, VASP relaxed seven defect structures with PBEsol, and then, with r²SCAN, the best at each charge that the defect held. A relaxation stops, often at its first step in the second functional, once it is predicted to gain under 4 meV more in the first or 8 meV in the second, and that gain is counted. One that runs out of steps may have up to 50 meV left. The size correction (after Kumagai and Oba) uses a static permittivity of 19.4 to 19.8 by axis.", "Only its likeliest places were calculated, so a lower one may have been missed. Only the nearest neighbours are listed, so longer bonds may be left out.", "The remaining notes are on the crystal's structure and ground state.", "The gap of an oxide of Zn, Cd, In or tetravalent Sn in r²SCAN is often half the real one."], "caution": "Some of these results are doubtful; see the notes after them.", "values": {"host_band_gap_eV": 1.18}, "structure": {"cell": {"a": 8.324, "c": 4.835}, "sites": [["In", "6c", 0.0871, 0.351, 0], ["P", "2b", "1/3", "2/3", 0.5107], ["O", "2b", "1/3", "2/3", 0.1896], ["O", "6c", 0.1319, 0.5513, 0.6177]], "relaxed_in": "r²SCAN", "starting_structure": "a calculated one, made by putting other elements into a structure from the Materials Project or the Crystallography Open Database and relaxing it with the learned potential PET-OMat"}, "ground_state": {"method": "r²SCAN", "program": "our DFT code", "energy_above_hull_meV_per_atom": 51, "magnetic_order": "none"}, "notes_on_the_results": {"notes": ["VASP then ran HSE06 on three of the defect's structures and on the perfect cell, with the atoms held. Those are the states that were stable in r²SCAN or might become so, and the hybrid hasn't tested any other charge. The valence-band top is the perfect cell's highest level, moved by r²SCAN's step from its k-point to the true top, and the gap of 1.2 eV is HSE06's by our DFT code.", "A carrier is widely spread in the hybrid. In so small a cell its exchange with itself and the size correction then make its level too deep, so that isn't settled.", "A charge of −1 isn't counted, since its last carriers are probably the band's own, which only so small a cell holds near the defect.", "As the Fermi level rises through the gap, the defect's charge seems to go from +1 to −1. (+1/−1) isn't settled, and came out 1.15 eV above the valence-band top and 0.04 eV below the conduction-band bottom. It takes more than one electron at once, but there the charge 0 lies 0.02 eV higher by a hydrogen-like estimate, so near that a negative U isn't shown.", "Counting from the valence-band top, the study from r²SCAN's energies, in the same gap, has (+1/0) shallow, about 0.017 eV from the conduction-band bottom by a hydrogen-like model.", "At a charge of +1, it has 6 In at 2.96 to 3.00 Å. At a charge of −1, it has 6 In at 2.89 to 3.02 Å.", "In HSE06 some of the charge is in a band at a charge of 0, so that state is left out.", "At a charge of −1 a carrier has a wide orbital, which in so small a cell gains up to 0.15 eV too much by exchange with itself, so it may be bound that much less.", "At a charge of −1 the defect has more electrons than its kind usually holds. The extra electrons may be trapped on the host's atoms beside it, and no run shows whether they would be lower if trapped far away."], "on_the_method": {"known_error": "This sort of defect wasn't checked systematically, but donors' levels deeper than 0.1 eV were 0.3 eV from measured ones on average, and anion vacancies' 0.5 eV."}}, "run_times": {"this_property": ["Our DFT code, r²SCAN single point (16 atoms, 45 k-points): 10 s on 4 vCPUs (Intel Xeon).", "Our DFT code, HSE06 single point with band energies (16 atoms, 96 k-points, bands at 4 k-points): 3.0 min on 16 vCPUs (AMD EPYC).", "Our DFT code, r²SCAN single point with band energies (16 atoms, 96 k-points, bands at 4 k-points): 21 s on 4 vCPUs (AMD EPYC).", "Our DFT code, r²SCAN DFPT Γ-point phonons, permittivity and Born charges with their ground state (16 atoms, 96 k-points, further k-points of its own for the field's response): 85 s on 16 vCPUs (AMD EPYC).", "pydefect, finite-size charge corrections, 9 runs: 2 to 4 s each on 4 vCPUs, summing to 22 s.", "Its runs, timed or not, include those on the perfect crystal, and the semilocal search for the defect's structures."]}}